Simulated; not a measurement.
{"material": "amorphous SiO₂/largely crystalline HfO₂ with an oxide layer of 75% Y and 25% Ta", "family": "dipole layers between amorphous silica and largely crystalline hafnia", "design": {"dopant": "Y", "codopant": "Ta", "share": 25}, "added_cations_1e14_per_cm2": {"Ta": 1.81, "Y": 5.44}, "method": "Learned potentials made this structure. NEP89 quenched the two films, and PET-MAD relaxed them, and then, with every mass set to 25 u, melted the middle of the stack at 5000 K, held it at 3200 K for 4.5 ps, cooled it to 1400 K in 9 ps and then to 100 K, and relaxed it. r²SCAN at 500 eV (PAW, Γ point, dipole correction) then relaxed it for up to 12 steps, towards 0.12 eV/Å. Atoms tagged 0 stayed where the potentials put them, and those tagged 2 moved as one body. The undoped stacks' and crystalline oxides' values were calculated beforehand in the DFT code, with the same PAW files. A threshold shift is the vacuum step of a blank, which is the same stack with a layer of HfO₂, less this stack's.", "check_against_measurements": "This method missed its check: for six elements, differences between mean shifts were 0.32 V off, where 0.25 was allowed and predicting no change gives 0.44. That supports a large change's direction, and not its size. The other quantities are unchecked. Measured with Y alone, in other stacks: −0.14 V for 0.1 nm of its oxide, and −0.22 V for 0.7 nm (Zheng et al., IEEE Transactions on Electron Devices, 2022).", "limits": "There is no silicon channel, gate metal or fixed charge, and the layer was put at the interface by hand. The potentials have no explicit long-range electrostatics. PET-MAD's energies favour large dipoles more than r²SCAN's do, so it probably exaggerates differences between layers. The slab's free faces can set its gap. The melt's height is fixed by an assumed volume for each oxide, which the added thickness mostly repeats.", "note": "This is one small glass. Its step scatters from glass to glass by 0.6 to 1.2 V, depending on the layer, so only the mean of many is a prediction. A state's shares are as the DFT code divides it among the atoms, and another division would give other shares.", "zero_of_the_shifts": "The blank only adds HfO₂ to HfO₂, which should shift nothing, yet its vacuum step lies 0.26 ± 0.05 V from that of the stack with no layer, for an unknown cause. So the zero of these shifts is unsure by about that much, and those from the blank were mostly more negative than the measured ones. This layer's mean shift is negative from the blank and positive from the stack with no layer, so the calculation doesn't show which way it moves a threshold.", "threshold_shift_of_all_cells_V": {"mean": -0.205, "standard_error": 0.072, "cells": 128, "mean_from_the_stack_with_no_layer": 0.06}, "r2SCAN": {"vacuum_step_hafnia_less_silica_eV": -1.498, "slab_gap_eV": 4.005, "highest_filled_state_shares": {"O": 0.96, "Si": 0.03, "Hf": 0.0, "Y": 0.01, "Ta": 0.0}, "lowest_empty_state_shares": {"O": 0.41, "Si": 0.01, "Hf": 0.34, "Y": 0.15, "Ta": 0.1}, "threshold_shift_V": -0.888, "largest_force_left_eV_per_angstrom": 0.109, "dopants": {"Ta": {"effective_coordination_number": 5.07, "oxygen_bond_angstrom": 1.939, "share_of_its_oxygens_on_Si": 0.3, "share_of_its_oxygens_on_Hf": 0.5}, "Y": {"effective_coordination_number": 4.94, "oxygen_bond_angstrom": 2.229, "share_of_its_oxygens_on_Si": 0.54, "share_of_its_oxygens_on_Hf": 0.46}}, "Si_O_Si_bridges": 37, "oxygens_on_one_Si": 21, "O_O_bonds": 0}, "structure_from_the_learned_potentials": {"cell_angstrom": [10.5, 10.5, 29.0], "elements": "O Si Si Si O O O Si O O O Si Si O Si O Si Si Si O Si O O Si O O O Si Si O O O O O Si O O Si O O Si O O O O Si O O Si O O O O Si O Si O O O Si Si O O Si O O O O O O O O Hf O O Hf O O O O Hf O O Hf Hf O Hf O O O Hf O Hf O O O O O Hf O Hf O O O Hf O O Hf O O Hf Hf O O Hf O O O O Hf Hf O O O O Hf O Hf O O Hf O O O Hf O O O Hf O Hf O O Hf O O O Y O O O Y Ta O O O Y O O Ta O Y Y Y O O", "tags": "1110001111100100011011100101100111000101100000110010101100000111001000012121221112122112221111122121211122121111212222112211112222121122222211211111111111111111111111", "positions_angstrom": [[3.646, 0.072, 15.742], [3.217, 6.98, 16.786], [5.492, 5.782, 9.278], [1.159, 3.825, 5.828], [6.919, 7.622, 5.844], [6.469, 1.469, 6.066], [10.336, 3.956, 9.667], [9.684, 2.654, 10.436], [1.591, 7.849, 11.918], [8.171, 9.523, 10.621], [6.094, 8.689, 12.198], [8.874, 3.632, 6.154], [10.361, 4.846, 8.329], [9.767, 7.27, 17.022], [3.841, 4.795, 5.632], [1.033, 4.197, 7.415], [7.846, 0.888, 6.743], [7.453, 9.69, 9.172], [4.418, 10.244, 9.846], [4.77, 3.497, 5.233], [7.24, 4.172, 11.094], [9.971, 1.172, 9.81], [3.002, 7.651, 15.351], [8.081, 8.376, 6.728], [1.217, 0.791, 8.065], [8.093, 2.9, 10.497], [1.856, 8.238, 7.246], [10.246, 8.238, 15.762], [0.494, 0.024, 9.293], [8.982, 2.022, 6.447], [10.392, 9.069, 8.698], [5.946, 3.62, 11.853], [5.024, 6.896, 10.37], [8.187, 4.996, 12.112], [2.26, 1.358, 6.962], [3.602, 4.779, 7.231], [3.718, 9.927, 8.456], [7.741, 9.137, 12.183], [2.317, 4.683, 5.04], [4.261, 1.14, 10.538], [4.708, 1.279, 15.446], [7.567, 8.204, 8.287], [1.594, 2.268, 5.814], [10.159, 4.002, 5.202], [4.715, 6.122, 5.311], [6.066, 3.047, 6.116], [5.347, 0.761, 14.023], [5.908, 9.751, 9.597], [0.318, 7.854, 7.722], [0.245, 6.421, 8.495], [1.471, 10.177, 10.555], [8.157, 9.908, 6.187], [3.822, 2.613, 15.162], [4.162, 3.597, 8.174], [10.36, 2.681, 11.892], [4.839, 7.856, 11.606], [7.372, 3.883, 5.592], [3.384, 2.216, 7.775], [7.768, 0.681, 8.328], [3.17, 9.232, 7.079], [5.41, 7.195, 6.32], [4.383, 4.528, 9.494], [6.883, 5.17, 9.818], [2.158, 9.308, 11.744], [5.585, 6.609, 7.836], [2.811, 0.039, 6.186], [3.79, 9.092, 11.001], [9.612, 7.793, 6.601], [8.996, 4.578, 7.476], [4.389, 8.449, 6.388], [5.712, 3.369, 7.688], [4.15, 7.295, 12.934], [4.196, 0.115, 23.531], [9.416, 3.378, 17.719], [5.668, 0.116, 22.146], [0.514, 8.639, 18.486], [2.903, 8.872, 23.904], [8.188, 7.114, 21.952], [3.614, 5.392, 16.589], [7.028, 8.98, 20.216], [5.896, 8.948, 18.278], [8.191, 3.615, 21.953], [6.173, 9.14, 16.042], [4.196, 3.615, 23.534], [6.78, 5.368, 22.438], [1.741, 8.79, 20.104], [9.306, 6.092, 13.267], [5.663, 7.116, 22.144], [0.097, 1.865, 23.954], [0.096, 8.866, 23.957], [0.422, 2.183, 18.486], [2.604, 3.028, 12.634], [8.248, 3.696, 19.755], [4.264, 3.347, 17.773], [1.925, 5.39, 20.395], [2.942, 0.116, 21.946], [5.344, 8.864, 23.96], [0.213, 7.395, 14.471], [9.448, 3.615, 23.535], [6.767, 7.02, 18.415], [1.529, 5.37, 22.432], [9.49, 2.011, 19.943], [9.432, 8.572, 19.652], [5.986, 1.618, 16.377], [1.533, 1.867, 22.431], [0.412, 7.119, 22.142], [8.527, 7.82, 12.662], [6.783, 1.865, 22.44], [7.086, 5.314, 20.461], [7.399, 0.105, 18.156], [5.79, 1.857, 18.522], [8.072, 7.016, 19.874], [5.668, 3.616, 22.147], [1.696, 1.825, 16.803], [1.532, 8.868, 22.43], [0.417, 0.117, 22.141], [0.094, 5.367, 23.957], [5.341, 5.367, 23.96], [4.373, 2.09, 19.98], [8.912, 5.229, 16.892], [9.446, 7.116, 23.534], [8.194, 0.109, 21.954], [9.164, 5.51, 19.057], [2.132, 7.179, 18.014], [9.294, 5.133, 14.984], [8.54, 0.108, 19.788], [2.94, 3.618, 21.95], [9.451, 0.113, 23.533], [8.154, 5.368, 23.908], [8.157, 1.868, 23.909], [3.166, 7.03, 19.883], [2.9, 5.372, 23.903], [4.74, 0.126, 18.249], [4.35, 5.425, 19.497], [6.781, 8.866, 22.437], [2.936, 7.125, 21.948], [0.415, 3.618, 22.142], [2.904, 1.869, 23.903], [4.193, 7.118, 23.532], [5.344, 1.865, 23.96], [3.108, 3.718, 19.769], [1.011, 9.034, 16.508], [8.154, 8.865, 23.91], [5.536, 5.335, 17.741], [2.498, 10.036, 13.153], [7.025, 5.31, 16.452], [10.498, 0.12, 18.531], [3.291, 0.129, 19.814], [4.627, 7.407, 17.431], [7.786, 10.336, 13.216], [0.44, 1.922, 14.4], [4.576, 2.171, 12.373], [2.671, 3.519, 16.474], [6.717, 3.723, 18.474], [1.755, 1.984, 20.083], [1.746, 4.35, 15.026], [2.089, 6.579, 13.58], [7.048, 1.765, 20.215], [1.738, 3.873, 18.19], [0.95, 3.319, 13.302], [0.547, 5.21, 12.768], [7.551, 0.136, 15.35], [4.662, 8.999, 14.496], [1.511, 0.242, 15.149], [4.402, 8.6, 19.763], [9.348, 9.51, 15.429]]}, "structure_after_r2SCAN": {"cell_angstrom": [10.5, 10.5, 29.0], "elements": "O Si Si Si O O O Si O O O Si Si O Si O Si Si Si O Si O O Si O O O Si Si O O O O O Si O O Si O O Si O O O O Si O O Si O O O O Si O Si O O O Si Si O O Si O O O O O O O O Hf O O Hf O O O O Hf O O Hf Hf O Hf O O O Hf O Hf O O O O O Hf O Hf O O O Hf O O Hf O O Hf Hf O O Hf O O O O Hf Hf O O O O Hf O Hf O O Hf O O O Hf O O O Hf O Hf O O Hf O O O Y O O O Y Ta O O O Y O O Ta O Y Y Y O O", "tags": "1110001111100100011011100101100111000101100000110010101100000111001000012121221112122112221111122121211122121111212222112211112222121122222211211111111111111111111111", "positions_angstrom": [[3.814, 0.244, 15.57], [3.373, 7.207, 16.537], [5.493, 5.796, 9.264], [1.159, 3.825, 5.828], [6.919, 7.622, 5.844], [6.469, 1.469, 6.066], [10.33, 3.954, 9.663], [9.644, 2.664, 10.418], [1.704, 7.905, 11.801], [8.249, 9.533, 10.541], [6.182, 8.774, 12.121], [8.874, 3.632, 6.154], [10.361, 4.846, 8.329], [9.872, 7.46, 16.756], [3.841, 4.795, 5.632], [1.033, 4.197, 7.415], [7.846, 0.888, 6.743], [7.472, 9.695, 9.138], [4.464, 10.315, 9.797], [4.77, 3.497, 5.233], [7.266, 4.233, 11.054], [9.963, 1.186, 9.808], [3.077, 7.877, 15.128], [8.081, 8.376, 6.728], [1.217, 0.791, 8.065], [8.053, 2.924, 10.447], [1.856, 8.238, 7.246], [10.389, 8.421, 15.519], [0.48, 0.037, 9.281], [8.982, 2.022, 6.447], [10.392, 9.069, 8.698], [5.97, 3.759, 11.854], [5.043, 6.947, 10.322], [8.267, 5.058, 12.012], [2.26, 1.358, 6.962], [3.602, 4.779, 7.231], [3.718, 9.927, 8.456], [7.825, 9.211, 12.098], [2.317, 4.683, 5.04], [4.319, 1.248, 10.41], [4.865, 1.439, 15.205], [7.567, 8.204, 8.287], [1.594, 2.268, 5.814], [10.159, 4.002, 5.202], [4.715, 6.122, 5.311], [6.066, 3.047, 6.116], [5.448, 0.876, 13.782], [5.935, 9.768, 9.576], [0.318, 7.854, 7.722], [0.245, 6.421, 8.495], [1.507, 10.237, 10.505], [8.157, 9.908, 6.187], [3.977, 2.768, 14.876], [4.162, 3.597, 8.174], [10.248, 2.721, 11.907], [4.922, 7.942, 11.533], [7.372, 3.883, 5.592], [3.384, 2.216, 7.775], [7.768, 0.681, 8.328], [3.17, 9.232, 7.079], [5.41, 7.195, 6.32], [4.388, 4.536, 9.494], [6.899, 5.209, 9.774], [2.228, 9.38, 11.669], [5.585, 6.609, 7.836], [2.811, 0.039, 6.186], [3.867, 9.193, 10.975], [9.612, 7.793, 6.601], [8.996, 4.578, 7.476], [4.389, 8.449, 6.388], [5.712, 3.369, 7.688], [4.271, 7.374, 12.869], [4.417, 0.394, 23.236], [9.621, 3.623, 17.5], [5.889, 0.396, 21.851], [0.713, 8.895, 18.252], [3.124, 9.152, 23.608], [8.409, 7.394, 21.657], [3.789, 5.632, 16.312], [7.236, 9.256, 19.914], [6.111, 9.222, 17.983], [8.413, 3.895, 21.658], [6.398, 9.397, 15.831], [4.417, 3.895, 23.239], [7.001, 5.648, 22.143], [1.958, 9.061, 19.843], [9.431, 6.173, 13.1], [5.884, 7.396, 21.849], [0.318, 2.144, 23.659], [0.318, 9.146, 23.662], [0.639, 2.44, 18.244], [2.513, 3.002, 12.482], [8.464, 3.957, 19.466], [4.493, 3.613, 17.47], [2.141, 5.66, 20.105], [3.164, 0.396, 21.65], [5.565, 9.144, 23.664], [0.32, 7.495, 14.278], [9.669, 3.895, 23.239], [6.942, 7.273, 18.127], [1.751, 5.649, 22.137], [9.717, 2.268, 19.699], [9.626, 8.827, 19.376], [6.153, 1.852, 16.088], [1.754, 2.147, 22.136], [0.633, 7.398, 21.846], [8.584, 7.899, 12.612], [7.004, 2.145, 22.144], [7.286, 5.573, 20.164], [7.644, 0.387, 17.854], [6.005, 2.149, 18.228], [8.257, 7.273, 19.578], [5.889, 3.896, 21.852], [1.973, 2.024, 16.624], [1.753, 9.148, 22.134], [0.638, 0.397, 21.845], [0.316, 5.646, 23.662], [5.562, 5.646, 23.665], [4.589, 2.38, 19.68], [9.056, 5.448, 16.631], [9.667, 7.396, 23.239], [8.415, 0.389, 21.658], [9.36, 5.774, 18.782], [2.318, 7.406, 17.778], [9.533, 5.107, 14.769], [8.762, 0.378, 19.495], [3.162, 3.898, 21.655], [9.672, 0.393, 23.238], [8.375, 5.648, 23.612], [8.378, 2.148, 23.614], [3.387, 7.3, 19.609], [3.122, 5.651, 23.608], [4.984, 0.412, 17.996], [4.559, 5.7, 19.189], [7.002, 9.146, 22.142], [3.157, 7.405, 21.653], [0.636, 3.898, 21.846], [3.125, 2.148, 23.607], [4.414, 7.397, 23.237], [5.566, 2.145, 23.665], [3.321, 4.003, 19.492], [1.162, 9.202, 16.269], [8.375, 9.145, 23.615], [5.74, 5.616, 17.413], [2.553, 10.159, 13.045], [7.187, 5.638, 16.089], [10.72, 0.375, 18.275], [3.498, 0.411, 19.516], [4.809, 7.686, 17.085], [7.912, 10.466, 13.045], [0.452, 2.121, 14.417], [4.557, 2.304, 12.248], [2.889, 3.727, 16.228], [6.965, 4.018, 18.127], [1.97, 2.267, 19.831], [1.936, 4.537, 14.789], [2.224, 6.639, 13.451], [7.265, 2.053, 19.908], [1.943, 4.126, 17.921], [0.919, 3.444, 13.206], [0.654, 5.318, 12.543], [7.776, 0.4, 15.131], [4.828, 9.14, 14.353], [1.652, 0.44, 14.98], [4.603, 8.868, 19.443], [9.557, 9.734, 15.17]]}, "run_times": ["melt and quench of 2 cells with the learned potential PET-MAD, 64 runs (166 atoms): 3,038 to 5,411 s each on 4 vCPUs (AMD EPYC).", "r²SCAN relaxation, 128 runs (166 atoms): 117 to 782 s each on 16 vCPUs (AMD EPYC, Intel Xeon).", "HSE06 single point, 4 runs (166 atoms): 373 to 841 s each on 16 vCPUs (AMD EPYC, Intel Xeon)."]}